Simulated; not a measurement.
{"formula": "Ti3Pt2Ga", "space_group": "P4/mmm", "property": "optical response and colour of a metal", "method": {"name": "r²SCAN", "program": "dft", "known_error": "In our tests on 21 metals, its reflectance near 633 nm missed the measured one by 4 percentage points in the median, but by 19 to 28 in copper, TiN and AuAl₂, and in an earlier test by 38 in VN."}, "notes": ["The spectrum is that of independent particles, without local fields or spin–orbit coupling. The free electrons' damping isn't calculated, but taken as 0.1 eV. The transitions between bands are smeared by 0.1 eV, and their lifetimes, which would smooth peaks and dips, are left out.", "A reflectance is a flat surface's at normal incidence, and the colour is that of its mirror reflection in daylight. They and ε are means over polarisations. The film is free-standing and has that mean ε, and the sunlight is AM1.5G. The sphere is far smaller than the wavelength, and a value for a range is a mean over photon energy.", "These are the figures of the magnetic order that is given, and can change much with that order. The plasma energy and colour can be far off if the moments are false.", "The lowest plasmon is taken as the first energy at which ε₁ rises through zero with an ε₂ under 2, or under 5 if that zero is sharp. The strongest peak of energy loss can lie far higher. Over 8 eV ε₁ often grazes zero, so the plasmon can be many eV wide, and another zero could have counted. Its energy hasn't been tested against measurement.", "The remaining notes are on the crystal's structure and ground state.", "r²SCAN can give a metal moments that are too large, or that the real one lacks, and can choose the wrong order."], "caution": "The crystal's structure or ground state is in some doubt; see the notes after the results.", "values": {"unscreened_plasma_energy_of_free_electrons_eV": 3.65, "least_unscreened_plasma_energy_over_polarisations_eV": 2.75, "polarisation_of_plasmon_and_onset": "across c", "lowest_plasmon_eV": 13.16, "interband_onset_eV": null, "reflectance_percent": {"450 nm": 51, "550 nm": 54, "633 nm": 57, "650 nm": 58}, "permittivity_at_633_nm": {"ε1": -0.29, "ε2": 26}, "interband_ε2": {"0.5 eV": 44, "0.75 eV": 29, "1 eV": 32, "1.25 eV": 36, "1.5 eV": 33, "2 eV": 25, "3 eV": 15, "5 eV": 12}, "plasmonic_quality_−ε1/ε2_at_633_nm": 0.01, "colour_CIELAB": {"L*": 79, "a*": 2, "b*": 3, "C*": 4}, "sunlight_absorbed_by_an_opaque_piece_percent": 42, "daylight_through_a_10_nm_film_percent": 21, "width_of_hyperbolic_range_eV": 0.0, "absorption_of_a_small_sphere_in_water_um2_per_um3": {"400 to 700 nm": 13, "700 to 1350 nm": 4.1}, "mean_interband_ε2_from_800_to_2500_nm": 34}, "structure": {"cell": {"a": 2.817, "c": 11.719}, "sites": [["Ti", "1a", 0, 0, 0], ["Ti", "2g", 0, 0, 0.3293], ["Pt", "2h", 0.5, 0.5, 0.1657], ["Ga", "1d", 0.5, 0.5, 0.5]], "relaxed_in": "r²SCAN", "starting_structure": "a calculated one from the Alexandria database"}, "ground_state": {"method": "r²SCAN", "program": "dft", "energy_above_hull_meV_per_atom": 30, "magnetic_order": "antiferromagnetic", "kind_of_order_is_decided_in_this_method": false}, "notes_on_the_results": {"notes": ["The free electrons' plasma energy is 3.65 eV (4.0 across c and 2.8 along c). The plasmon is given for light polarised across c, where the crystal conducts best. That polarisation's ε₁ first rises through zero at 0.67 eV, but with an ε₂ of 33 that is too damped to count as a plasmon. The lowest zero that is sharp, or has little loss, is the plasmon at 13.16 eV.", "Up to 8 eV, the mean ε₂ of the transitions between bands has a local peak of 37 at 1.3 eV. For light polarised across c, the ε₂ of the transitions between bands is already over 1 at 0.3 eV, the lowest energy that is looked at, so no onset is given. A clear window, in which it stays under 1 just above the plasmon, is looked for only where the plasmon lies under 5 eV.", "At 633 nm, depending on the polarisation, it reflects 60% across c and 52% along c, a contrast of 8 points.", "The absorption of a small sphere of it in water has no strong, clear peak between 0.5 and 5 eV, but rises to 45 μm² per μm³ by 5 eV. The sphere's plasmon needs ε₁ near −3.5 and a small ε₂.", "From 2.26 eV to 4.86 eV, ε₁ is negative for one polarisation and positive for another, and that is the widest of several such stretches. But to count as hyperbolic it has to be larger in size than ε₂ in both, and no such range is 0.05 eV wide. Within that stretch it comes nearest at 4.12 eV, where ε is −3.2 + 12i across c and 4.5 + 12i along c.", "The remaining notes are on the crystal's structure and ground state.", "The magnetic order is undecided, since the lowest states are too close to rank with confidence."]}, "run_times": {"this_property": ["r²SCAN single point with independent-particle optics (12 atoms, 1,024 k-points, 512-point k-mesh for the optics, 194 bands, k·p interpolation between the k-points, spin-polarised): 3.0 min on 16 vCPUs (AMD EPYC)."]}}